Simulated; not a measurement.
{"property": "adsorption energy", "adsorbate": "CoCp2", "adsorbate_name": "bis(cyclopentadienyl)cobalt", "adsorbate_formula": "C10H10Co", "surface": "bare bixbyite In₂O₃(111)", "series": ["Adsorption of the compounds MCp2 on bare bixbyite In₂O₃(111), changing the central atom M", "Adsorption of CoCp2 on bare oxides, changing the oxide", "Adsorption of CoCp2 on bixbyite In₂O₃(111), changing how the surface is ended"], "definition": "The energy of the slab with one adsorbate, less those of the relaxed clean slab and the free adsorbate, so that a negative one means binding. It has no zero-point, thermal or spin–orbit term.", "method": "Plane-wave PAW DFT, with a dipole correction and Gaussian smearing of 0.01 eV, extrapolated to none. r²SCAN+rVV10 relaxed the slabs at a cutoff of 570 eV with the Γ point. rev-vdW-DF2, RPBE-D3 and HSE06-D3 are self-consistent single points on those structures, at 510 eV. D3 is the dftd3 library's, with zero damping for RPBE and Becke–Johnson damping for HSE06. The free adsorbate is in a box, at Γ, relaxed from a conformer that the learned potential OrbMol chose. The DFT code's cutoffs are the middle of a smooth edge, and its single points have its search for lower electronic states. Its runs with the adsorbate are spin-polarised, with the total moment held. This state may have a partly filled band, so it and the clean slab also had single points with a Γ-centred 3×3 mesh, with a free moment, which ended at 0.5 μB. Those raise its energy in r²SCAN+rVV10 by 0.29 eV (16% of the first value), and give the values here. A rise from filling a band belongs to this coverage, and would be smaller for a more dilute adsorbate. The structures were relaxed on the first mesh, from which the levels, moments and other properties come too. The lowest few structures were ranked again on the denser mesh, which gives the other relaxed structures' energies.", "slab": "The slab was cut from the bulk crystal, with 3 trilayers, of which the lowest is held. Its back is bare and relaxed. Its cell has 72 O and 48 In, and one adsorbate on one side, which is 0.56 per nm².", "search": "The learned potential PET-MAD with D3 and another learned potential proposed poses from 240 starts and 48 further moves. DFT took a few steps in 14 trials, and went on to relax 4. The search was for the whole molecule, and didn't look for its reactions, whose products may lie much lower. A further search with PET-MAD, from 80 more starts, let the molecule's ligands slip on its metal, and DFT's trials include its best whole poses. Starts were put in contact, so a barrier may lie between the gas and a structure here.", "known_errors": "Against 25 measured energies of small molecules on bare MgO, TiO₂ and ZnO, r²SCAN+rVV10 passed our check. It missed them by 0.12 eV on average (20% of their mean), always binding too strongly, and changes between like cases by 0.08 eV (23%). The other methods' errors in the energies were 9% in rev-vdW-DF2, 17% in RPBE-D3, 24% in HSE06-D3 and 19% in ωB97M-V. None of those adsorbates had Co, so this case counts as unchecked. In 76 adsorptions of molecules on silicon and, less often, its oxide and nitride, mostly weak ones, the mean differences from our values corrected to CCSD(T) were 8% (0.05 eV) for r²SCAN+rVV10, 10% for rev-vdW-DF2, 12% for ωB97M-V, 15% for RPBE-D3 and 17% for HSE06-D3. In 70 random cases, two searches that were at least as thorough as this one differed by over 0.05 eV in five (by up to 1.2 eV, or about 50%), and in a sixth only one of them found a minimum with the molecule whole. So a lower structure is missed in a few per cent or more. In 25 cases, 1.3 to 2 times the area moved the energy by 0.02 eV on average (1%), and 0.19 at most. In 27 cases on nine crystalline faces, a slab half as thick again moved it by 0.01 eV on average (1%) and 0.08 at most, but on rutile TiO₂(110) the thickness moved it by up to 0.3 eV (12%).", "doubts": ["Some of these results are doubtful; see the notes after them."], "adsorption_energy_eV": {"r²SCAN+rVV10": -1.53, "rev-vdW-DF2": -1.86, "RPBE-D3": -1.69, "HSE06-D3": null}, "why_null": {"HSE06-D3": "It was run only on the first mesh, which is too coarse for this state."}, "agreement": "The 3 functionals agree on the sign. They span 0.33 eV, or 22% of r²SCAN+rVV10's value.", "energy_from_the_free_adsorbate_on_the_first_mesh_which_is_too_coarse_eV": {"r²SCAN+rVV10": -1.82, "rev-vdW-DF2": -2.16, "RPBE-D3": -1.97, "HSE06-D3": -1.47}, "log10_of_the_desorption_rate_per_s": {"about": "Only an estimate, which takes the binding energy for the barrier. Its prefactor of 1e16 per second is assumed, and could be off by two or three powers of ten. Each 0.1 eV of error in the energy is about another, and r²SCAN+rVV10 mostly binds too strongly, so the true rate is probably higher, and may lie outside the range. A reaction may come first.", "150 °C": {"r²SCAN+rVV10": -2, "range_over_the_functionals": [-6, -2]}, "300 °C": {"r²SCAN+rVV10": 3, "range_over_the_functionals": [0, 3]}}, "in_r²SCAN+rVV10": {"geometry": {"about": "A bond here is a distance within 0.4 Å of the sum of two covalent radii, or 0.3 Å with H.", "binding": "No atom of it is within bonding distance of the surface, and it has no ordinary hydrogen bond.", "pair_that_comes_nearest_to_a_bond_ang": {"adsorbate H to surface O": 1.89}, "height_of_its_lowest_C_over_the_outermost_O_ang": 2.75, "its_most_changed_bonds_free_and_adsorbed_ang": {"Co–C": [[2.109, 2.013], [2.11, 2.019], [2.123, 2.033], [2.123, 2.038]], "C–C": [[1.405, 1.428], [1.405, 1.428], [1.442, 1.428], [1.442, 1.428]], "C–H": [[1.078, 1.095], [1.078, 1.095], [1.08, 1.086], [1.08, 1.083]]}, "largest_move_in_the_slab_but_for_H_ang": {"In": 0.09}, "shortest_distance_to_its_periodic_images_ang": 8.95}, "parts_of_the_energy_on_the_first_mesh_eV": {"straining_the_slab": 0.25, "straining_the_adsorbate": 0.31, "joining_the_two_in_those_shapes": -2.38}, "rVV10's_term_within_the_whole_eV": -0.42, "bader_charges_e": {"net_on_the_adsorbate's_atoms": 0.86}, "dipole_of_the_free_adsorbate_debye": 0.04, "shift_of_the_vacuum_level_on_adsorption_eV": -2.4, "moments_muB": {"free_adsorbate": 1.0, "clean_slab": 0.0, "slab_with_the_adsorbate": 1.0, "of_which_on_the_adsorbate_by_hirshfeld": 0.0, "largest_on_an_atom_of_the_slab": {"In": 0.03}}, "other_relaxed_structures": [{"binding": "1 of its C is bonded to 1 O of the surface.", "closest_bonds": ["adsorbate C (which had bonds to 2 C, 1 H and 1 Co) to surface O (which had bonds to 3 In), 1.47 Å"], "energy_from_the_same_zero_eV": -1.5}], "structure": {"about": "In Å, from the slab's nearest atom, with z along the outward normal.", "cell_ang": [[14.324, 0.0, 0.0], [-7.162, 12.405, 0.0], [0.0, 0.0, 29.0]], "adsorbate": ["Co 0.74 -2.09 3.80", "C 0.70 -0.32 2.80", "C 2.02 -0.87 2.80", "C 2.43 -1.04 4.15", "C 1.37 -0.59 5.00", "C 0.30 -0.15 4.16", "H 0.13 -0.13 1.89", "H 2.57 -1.15 1.91", "H 3.36 -1.48 4.48", "H 1.36 -0.63 6.08", "H -0.66 0.21 4.50", "C 0.79 -3.82 2.77", "C 1.20 -4.02 4.12", "C 0.12 -3.61 4.97", "C -0.94 -3.16 4.13", "C -0.54 -3.30 2.77", "H 1.39 -3.89 1.87", "H 2.16 -4.37 4.45", "H 0.13 -3.60 6.05", "H -1.88 -2.75 4.47", "H -1.10 -3.02 1.87"], "nearest_atoms_of_the_slab": ["O 0.00 0.00 0.00", "O -1.81 -2.92 0.03", "O 1.64 -3.05 0.01", "O 3.57 -0.17 -0.29", "In 1.41 -4.92 -1.01", "In -0.06 -1.99 -0.88", "In 3.28 -2.15 -1.13", "In 1.74 0.75 -1.00", "O -0.29 -6.06 -0.32", "In -1.86 -4.80 -1.11", "In -1.60 0.98 -1.12", "In -3.33 -1.79 -0.97"]}}, "orbital_levels_from_the_vacuum_eV": {"about": "A thin slab's edges differ from a thick crystal's, and may be those of either face. An empty level within 1.2 eV of the vacuum is left out.", "r²SCAN+rVV10": {"clean_slab_over_the_whole_zone": {"highest_filled": -6.5, "lowest_empty": -5.09}, "free_adsorbate": {"highest_filled": -3.04, "lowest_empty": -2.17}, "with_the_adsorbate_on_the_mesh": {"highest_filled": -2.92, "lowest_empty": -2.88, "shares_of_those_on_the_adsorbate": [0.01, 0.01]}}, "HSE06": {"clean_slab_over_the_whole_zone": {"highest_filled": -7.18, "lowest_empty": -4.79}, "free_adsorbate": {"highest_filled": -3.93, "lowest_empty": -1.5}, "with_the_adsorbate_on_the_mesh": {"highest_filled": -2.72, "lowest_empty": -2.57, "shares_of_those_on_the_adsorbate": [0.01, 0.01]}}}, "notes_on_the_results": {"doubts": ["In HSE06, the DFT code gave the warning gap_may_close for the slab with the adsorbate.", "Its unpaired spin is spread over the slab in r²SCAN+rVV10. A self-trapped state, which could be lower, above all in a hybrid, wasn't searched for.", "With the adsorbate the slab has little or no gap in r²SCAN+rVV10, so the energy may depend more than usual on the cell, the mesh and the functional."]}, "runs_below": "They are those on the slab with its adsorbate, and any that ran out of memory. The references' had like inputs, and are left out with their warnings. The first steps were stopped after six on purpose, which the DFT code can call a failure.", "run_times": ["relaxations with a learned potential, and not DFT (141 atoms): 34 s on one shared H100.", "search for poses with the learned potential PET-MAD-S 1.6.0 and D3, 2 runs (141 atoms): 1,324 to 1,857 s each on 16 vCPUs (AMD EPYC, Intel Xeon).", "run in the DFT code that needed more memory, 8 runs: 86 to 313 s each on 8 vCPUs (AMD EPYC, Intel Xeon).", "r²SCAN+rVV10 first steps from several poses in the DFT code, 4 runs (141 atoms): 445 to 1,003 s each on 16 vCPUs (AMD EPYC, Intel Xeon).", "r²SCAN+rVV10 relaxation, 4 runs (141 atoms): 44 to 1,589 s each on 16 vCPUs (AMD EPYC, Intel Xeon).", "r²SCAN+rVV10 single point, 3 runs (141 atoms): 149 to 299 s each on 16 vCPUs (AMD EPYC, Intel Xeon).", "rev-vdW-DF2 and RPBE single points (141 atoms): 349 s on 16 vCPUs (Intel Xeon).", "HSE06 single point (141 atoms): 1,170 s on 16 vCPUs (AMD EPYC).", "r²SCAN+rVV10 single point, 3 runs (141 atoms): 420 to 746 s each on 32 vCPUs (AMD EPYC).", "rev-vdW-DF2 single point (141 atoms): 424 s on 32 vCPUs (AMD EPYC).", "RPBE single point (141 atoms): 305 s on 32 vCPUs (AMD EPYC)."]}